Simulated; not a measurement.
{"step": "AlH2(CH3)* → AlH2* + CH3*", "face": "D0₂₃-ZrAl₃(110)", "about": "Part of a network of reactions for the thermal atomic layer deposition of ZrAl3 on itself. The slab was cut from the crystal at rev-vdW-DF2's lattice (a = 4.007, c = 17.296 Å), and is 8.6 Å thick, with its lowest 57% of atoms held and Al outermost. In rev-vdW-DF2 it had the lowest surface energy of 26 endings of 5 low-index faces that aren't polar, each in its smallest cell, at chemical potentials midway between those of the film's equilibria with its two neighbouring solids. In rev-vdW-DF2's tests of this slab with Cl, CO and an adatom, a finer k-mesh than the energies' moved an energy of adsorption by up to 0.03 eV (1.9%), a wider cell (where the site was the same) by 0.01 eV (0.7%), and more held layers by 0.05 eV (3.6%), where the percentages are of those energies' mean size. The film is taken to be this form of the crystal, though it may grow in another, or be amorphous.", "method": "Plane-wave PAW DFT in our DFT code. rev-vdW-DF2 made the structures and vibrations, from starts that learned potentials proposed, and r²SCAN+rVV10, optB88-vdW and RPBE are single points on those structures. optB88-vdW is close kin to rev-vdW-DF2, so their agreement shows little, and RPBE has no dispersion, so it binds large fragments too weakly. A star marks what is adsorbed. Each fragment is alone in its cell on a clean face, where a film that grows is crowded and rough. Energies are electronic, with no zero-point energy unless they say so. The slab is Al66Zr18, with its lowest 48 atoms held, in a cell of 1.47 nm² by 25 Å, with a dipole correction. Its k-mesh is 2×2 shifted for structures and 3×3 shifted for energies, which are extrapolated from a Gaussian smearing of 0.2 eV. Each energy had a search for lower electronic states. rev-vdW-DF2's also tested for a magnet, and the other methods have spin only where it found one. Wavenumbers are with the slab held still, so by the reduced mass the stretch of a bond to one of its atoms is too low, by up to about half where that atom is much the lighter. Reactants and products are each at their lowest found, and apart, from runs that aren't among those timed here. Free molecules and solids were relaxed in rev-vdW-DF2 too, in cells and meshes of their own, and each method has one cutoff for them and the slab. Atoms count as bonded within 1.22 times the sum of their covalent radii plus 0.1 Å, and hollows of different stacking aren't told apart.", "search": "The learned potential PET-MAD began 18 scans and 40 guesses with the bonds half made, and refined the lowest, which it also tried at 24 other places. Another learned potential climbed from 32 copies of the lowest tops. DFT tried 3 of the lowest paths, and a lower one may exist. Moves between sites and conformers are taken to be faster than the step. One calculator jumped between all these structures, which is the likely cause of any warning on its trajectory's energy.", "known_errors": ["Against 15 barriers of small molecules on Ru, Rh, Ir and NiAl, derived from measurements (three are those of functionals that match molecular beams, one of them RPBE), the mean absolute error was 0.41 eV (46% of the mean size) in rev-vdW-DF2, 0.50 (55%) in r²SCAN+rVV10, 0.35 (39%) in optB88-vdW and 0.16 (18%) in RPBE. On average rev-vdW-DF2 put the 7 from the gas 0.56 eV (77%) too low, the 5 splittings on the surface 0.29 eV (31%) too low and the 3 recombinations 0.28 eV (22%) too high. In rev-vdW-DF2, 29 differences between them of over 0.2 eV (0.87 on average) were 58% off, and 86% had the right sign. So rev-vdW-DF2 missed our pass mark (0.2 eV and 25%, with differences under 50% off and 85% right in sign). RPBE met it. Trends between faces are barely tested. No measured case had a halogen, a precursor or a large ligand, or was on Mo or a silicide.", "In all 26 whole reactions that were checked against tabulated enthalpies (of metal halides, carbonyls and RuO₄), all four methods put the way from the gaseous precursor to the film too far uphill, by a mean 1.6 to 1.9 eV a molecule (47% to 57% of the mean size). Their spread doesn't show this error, and how it's shared among the steps is unknown.", "A random 162 steps were searched again on PET-MAD alone, about three times as hard and from another seed. In rev-vdW-DF2 its top was over 0.1 eV lower (about 14% of a typical barrier) in 24, and that much higher in 11. Only 10 of the lower ones were converged saddles that lead to the products, and those were at most 0.5 eV lower.", "As a test of the program alone, VASP made r²SCAN+rVV10 single points on the same structures for 1099 steps of smaller fragments without spin. Its barriers differed from our DFT code's by a mean 0.004 eV (0.6% of their mean size), and by at most 0.03."], "outcome": "The top is a saddle that was converged on DFT's forces, with a negative curvature along its mode. DFT relaxations from its two sides gave the structures before and after it. Those could stop at 0.05 eV/Å, so either may be a shelf and no true minimum.", "top_above_the_reactants_eV": {"rev-vdW-DF2": 0.52, "r²SCAN+rVV10": 0.57, "optB88-vdW": 0.53, "RPBE": 0.6, "range": "0.08 eV, 14% of their mean size (0.05 eV without RPBE)"}, "top_above_the_free_molecule_eV": {"rev-vdW-DF2": -1.69, "r²SCAN+rVV10": -1.9, "optB88-vdW": -1.63, "RPBE": -1.16, "range": "0.74 eV, 46% of their mean size (0.27 eV without RPBE)", "signs": "agree"}, "reaction_energy_eV": {"rev-vdW-DF2": 0.55, "r²SCAN+rVV10": 0.65, "optB88-vdW": 0.56, "RPBE": 0.56, "range": "0.10 eV, 17% of their mean size (0.10 eV without RPBE)", "signs": "agree"}, "rates": {"about": "By transition-state theory, at kT/h over the highest in free energy of the top and the two sides, with no tunnelling, diffusion or count of equivalent paths. Where two fragments meet, a constant is per site, and is to be multiplied by both coverages. The adsorbate's atoms vibrate harmonically on a rigid slab, with imaginary modes and those under 50 cm⁻¹ raised to that, which understates the entropy of what is loosely bound.", "°C": [200, 300, 400], "forward": {"rev-vdW-DF2_zero_point_change_to_the_top_eV": -0.03, "rev-vdW-DF2_prefactor_over_the_top_at_300_°C_per_s": "2.7e+12", "log10_rate_constant_per_s": {"rev-vdW-DF2": [7.2, 8.2, 8.8], "r²SCAN+rVV10": [6.7, 7.7, 8.5], "optB88-vdW": [7.1, 8.1, 8.8], "RPBE": [6.4, 7.5, 8.3], "range": [0.8, 0.7, 0.5], "range_without_RPBE": [0.5, 0.5, 0.3]}}, "backward": {"rev-vdW-DF2_zero_point_change_to_the_top_eV": 0.01, "rev-vdW-DF2_prefactor_over_the_top_at_300_°C_per_s": "6.5e+11", "log10_rate_constant_per_s": {"rev-vdW-DF2": [12.0, 12.0, 11.9], "r²SCAN+rVV10": [12.6, 12.4, 12.3], "optB88-vdW": [12.0, 11.9, 11.9], "RPBE": [11.3, 11.4, 11.4], "range": [1.3, 1.0, 0.9], "range_without_RPBE": [0.6, 0.5, 0.4]}}, "from_the_gas": {"about": "Of an ideal gas that is trapped at every collision, and then either leaves or takes this step, on 15 sites a nm².", "collisions_per_site_and_s_at_10_Pa": [12000.0, 11000.0, 10000.0], "log10_chance_per_collision": {"rev-vdW-DF2": [0.0, 0.0, 0.0], "r²SCAN+rVV10": [0.0, 0.0, 0.0], "optB88-vdW": [0.0, 0.0, 0.0], "RPBE": [0.0, 0.0, 0.0], "range": [0.0, 0.0, 0.0], "range_without_RPBE": [0.0, 0.0, 0.0]}}}, "in_rev-vdW-DF2": {"apart": {"AlH2(CH3)*": "Al to 2 Al and 1 Zr; H to 1 Al (×2)", "AlH2*": "Al to 3 Al and 1 Zr; H to 1 Al", "CH3*": "C to 1 Al"}, "along_the_path": {"before": {"eV_against_the_top_on_the_structures_mesh": -0.02, "parting_Al1–C2_Å": 2.25, "bonded": "Al to 2 Al and 1 Zr; C to 1 Al; H to 1 Al"}, "top": {"eV_against_the_top_on_the_structures_mesh": 0.0, "parting_Al1–C2_Å": 2.67, "bonded": "Al to 2 Al and 1 Zr; C to 1 Al; H to 1 Al"}, "after": {"eV_against_the_top_on_the_structures_mesh": -0.01, "parting_Al1–C2_Å": 3.09, "bonded": "Al to 3 Al and 1 Zr; C to 1 Al; H to 1 Al"}}, "at_the_top": {"bonds_to_the_slab_Å": {"Al1–Al(s)": [2.65, 2.74], "Al1–Zr(s)": [2.81], "C2–Al(s)": [2.06], "H6–Al(s)": [1.73]}, "own_bonds_Å": {"C2–H3": 1.1, "C2–H4": 1.1, "C2–H5": 1.1, "Al1–H6": 1.83, "Al1–H7": 1.59}, "bader_charge_e": -1.25, "bader_charges_e": {"Al1": 1.04, "C2": -0.76, "H3": -0.0, "H4": 0.01, "H5": 0.0, "H6": -0.85, "H7": -0.69}, "work_function_eV": {"clean": 4.21, "with_it": 4.32}, "d_band_centre_of_the_bonded_atoms_when_clean_eV": 1.24, "largest_move_of_a_slab_atom_Å": 0.2, "wavenumbers_cm-1": "59i 105 133 155 173 267 407 427 512 562 596 641 1021 1176 1340 1387 1404 1837 2907 2961 2998", "structure_Å": "Al1 0.00 0.00 1.32; C2 2.51 0.03 2.23; H3 2.46 1.08 2.57; H4 3.53 -0.33 2.45; H5 1.86 -0.57 2.89; H6 0.14 -1.78 1.70; H7 -0.51 0.57 2.72; Zr(s) -0.01 0.26 -1.48; Al(s) 2.49 -0.22 0.19; Al(s) 0.49 -2.28 0.07"}}, "notes": ["No barrier was sought between the gas and its adsorbed state.", "In rev-vdW-DF2, r²SCAN+rVV10 the top lies below the reactants or the products, so the barrier is only the rise to the higher of those."], "run_times": ["a search for a fragment's poses with the learned potential PET-MAD (91 atoms): 285 s on 16 vCPUs (AMD EPYC).", "a search for a step's saddles with the learned potential PET-MAD (91 atoms): 866 s on 16 vCPUs (AMD EPYC).", "rev-vdW-DF2 search for a saddle and its ends in our DFT code, with the learned potential PET-MAD choosing the steps, 2 runs (91 atoms): 275 to 369 s each on 16 vCPUs (AMD EPYC, Intel Xeon).", "rev-vdW-DF2 relaxation of a slab in our DFT code (84 atoms): 34 s on 16 vCPUs (Intel Xeon).", "rev-vdW-DF2 single point on a slab in our DFT code, with a search for lower electronic states, 3 runs (84 to 91 atoms): 63 to 272 s each on 16 vCPUs (AMD EPYC, Intel Xeon).", "r²SCAN+rVV10 single point on a slab in our DFT code, with a search for lower electronic states, 2 runs (84 to 91 atoms): 99 s each on 16 vCPUs (AMD EPYC).", "optB88-vdW single point on a slab in our DFT code, with a search for lower electronic states, 2 runs (84 to 91 atoms): 56 to 58 s each on 16 vCPUs (AMD EPYC).", "RPBE single point on a slab in our DFT code, with a search for lower electronic states, 2 runs (84 to 91 atoms): 31 to 71 s each on 16 vCPUs (AMD EPYC, Intel Xeon).", "searches for saddles and their ends with a learned potential, and not DFT (91 atoms): 14 s on one shared H100.", "rev-vdW-DF2 force constants of an adsorbate by finite differences in our DFT code, 2 runs (91 atoms): 453 to 629 s each on 16 vCPUs (Intel Xeon)."]}